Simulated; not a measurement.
{"formula": "Sr5As4", "space_group": "Cmce", "property": "spin–orbit splittings at the band edges", "method": {"name": "r²SCAN with spin–orbit coupling", "program": "dft", "known_error": "In our tests on 11 semiconductors with no atom heavier than tellurium, r²SCAN's split-off energies were typically 5% under the measured ones (in Carrier and Wei, arXiv:cond-mat/0403409), while its gaps are usually too narrow, and its spin splittings have had only one test against measurement (Sakano et al., arXiv:1205.3005)."}, "notes": ["The bands, and so the gap, were made self-consistent with spin–orbit coupling, with no atom moved.", "The crystal has an inversion, which with time reversal keeps every level twofold, so no band's spins are split.", "Coordinates of k are in the reciprocal axes of the conventional cell."], "caution": "The crystal's structure or ground state is in some doubt; see the notes after the results.", "values": {"r²SCAN_gap_without_the_coupling_eV": 0.69, "r²SCAN_gap_with_the_coupling_eV": 0.69, "valence_top_at": "near k = (0.33, 0, 0)", "conduction_bottom_at": "near k = (0, 0, 0.46)", "valence_spin_splitting_meV": 0, "valence_spin_splitting_coefficient_α_eV_Å": 0, "conduction_spin_splitting_meV": 0, "conduction_spin_splitting_coefficient_α_eV_Å": 0}, "structure": {"cell": {"a": 16.074, "b": 8.116, "c": 8.156}, "sites": [["Sr", "4a", 0, 0, 0], ["Sr", "16g", 0.1468, 0.1683, 0.3367], ["As", "8d", 0.1968, 0, 0], ["As", "8f", 0, 0.1105, 0.6103]], "relaxed_in": "r²SCAN+rVV10", "starting_structure": "a calculated one from the Open Quantum Materials Database"}, "ground_state": {"method": "r²SCAN+rVV10", "program": "dft", "energy_above_hull_meV_per_atom": 0, "magnetic_order": "none"}, "notes_on_the_results": {"notes": ["Without the coupling, neither edge is a threefold level that lies clear of the other bands, so no split-off energy is given.", "The remaining notes are on the crystal's structure and ground state.", "At its size, the gap in r²SCAN+rVV10 is typically 20 to 40% too narrow, by our tests, and can be under half the real one."]}, "run_times": {"this_property": ["r²SCAN single point, 2 runs (18 atoms): 18 s (3×3×3 k-mesh) and 41 s (90 k-points) on 4 vCPUs (AMD EPYC).", "r²SCAN single point with band energies, 5 runs (18 atoms, 48 k-points): from 9 s (bands at 13 k-points) to 22 s (bands at 63 k-points) on 16 vCPUs (AMD EPYC), summing to 66 s.", "r²SCAN+SOC single point with band energies (18 atoms, 36 k-points, with a search for the band edges over many further k-points): 30 s on 16 vCPUs (AMD EPYC).", "Together these used 30 vCPU-minutes."]}}